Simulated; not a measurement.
{"formula": "MgIn5Sn2", "space_group": "Pbam", "property": "orbital make-up of the electronic states", "method": {"name": "r²SCAN, with Löwdin's projections of the states", "program": "our DFT code", "known_error": "In our tests on 61 crystals, our DFT code and VASP agreed within 0.05 eV on a centre and 1 point on a share nine times in ten, but another choice of orbitals often changes a share by 10 to 60% of itself, and typically moves a centre by 0.1 eV, or by 0.3 for an early metal's d and 0.7 for a metal's p."}, "notes": ["Our DFT code projects the states on free atoms' orbitals, made orthogonal by Löwdin's method, and our own script averages over energy, so counts and shares are approximate.", "A shell's centre is the mean energy of the middle 80% of its filled states, over all its element's atoms, and its marks are the means around their 10% and 90% points. Its count includes its share of the bonds, so a formally empty shell has one too.", "Energies are from the Fermi level, and states are counted down to −17 eV. A shell may have gaps between its marks, so its centre is a mean and needn't be a level. Weight in a distant band can pull a mark far out, and the centre too.", "Densities of states are of both spins, and are converged to about 5%, except beside narrow peaks and in dips. Those at the Fermi level are averaged over about 0.1 eV, so beside a steep edge they take in its tail.", "The rest of the states lies in shells that aren't named, such as most elements' outer s, or in no orbital, as between the atoms. Most metals' empty p shells aren't projected on, so their neighbours' counts and shares take in part of that weight.", "These states are calculated without spin–orbit coupling, which would split In 5p and Sn 5p.", "The remaining notes are on the crystal's structure and ground state.", "r²SCAN puts grey tin, the reference for Sn, about 0.1 eV per atom too far below white tin, the metal (against the real difference in Mehl et al., arXiv:2010.07168). So a metal's formation energy can be about 0.1 eV too high for each Sn atom, as our fit to measured intermetallics also finds, with a wide scatter. That changes its energy above the hull only where elemental Sn is a competing phase."], "structure": {"cell": {"a": 6.792, "b": 13.741, "c": 4.396}, "sites": [["Mg", "2a", 0, 0, 0], ["In", "2c", 0, 0.5, 0], ["In", "4g", 0.0125, 0.2452, 0], ["In", "4h", 0.2391, 0.624, 0.5], ["Sn", "4h", 0.2381, 0.8779, 0.5]], "relaxed_in": "r²SCAN", "starting_structure": "a calculated one from the Alexandria database"}, "values": {"filled_shells": {"In 5s": {"electrons_per_atom": 1.4, "centre_eV": -4.58, "lower_mark_eV": -8.6, "upper_mark_eV": -0.9}, "In 5p": {"electrons_per_atom": 1.8, "centre_eV": -3.78, "lower_mark_eV": -8.5, "upper_mark_eV": -0.7}, "Sn 5s": {"electrons_per_atom": 1.6, "centre_eV": -6.59, "lower_mark_eV": -9.5, "upper_mark_eV": -1.9}, "Sn 5p": {"electrons_per_atom": 2.5, "centre_eV": -3.0, "lower_mark_eV": -6.9, "upper_mark_eV": -0.5}}, "states_at_the_fermi_level_per_eV_per_atom": 0.46, "mean_states_per_eV_per_atom_in_ranges_from_the_fermi_level": {"−1.5 to 0 eV": 0.44, "−0.3 to 0 eV": 0.45, "0 to 0.3 eV": 0.45, "0 to 1.5 eV": 0.46}, "shares_at_the_fermi_level_percent": {"In 5p": 40, "Sn 5p": 28, "In 5s": 20, "Sn 5s": 4, "the rest": 8}, "states_at_the_fermi_level_per_eV_per_atom_of_its_element": {"In 5s": 0.15, "In 5p": 0.29, "Sn 5s": 0.081, "Sn 5p": 0.51}}, "ground_state": {"method": "r²SCAN", "program": "our DFT code", "energy_above_hull_meV_per_atom": 88, "magnetic_order": "none"}, "notes_on_the_results": {"notes": ["Within 1.5 eV of the Fermi level the density of states, per eV and atom and averaged over about 0.1 eV, is highest (0.51) at +0.95 eV. Within 1.5 eV of the Fermi level it is lowest (0.42) at −0.35 eV.", "The remaining notes are on the crystal's structure and ground state.", "Started from a learned potential's guess instead, DFT relaxes the crystal into another form, with space group Pbam and 25.76 Å³ per atom, which is 3 meV per atom lower."]}, "run_times": {"this_property": ["Our DFT code, r²SCAN single point with density of states (16 atoms, 144 k-points, 750-point k-mesh for the density of states): 64 s on 16 vCPUs (Intel Xeon)."]}}